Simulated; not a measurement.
{"formula": "C9H7I2Mo", "space_group": "P-1", "property": "band gap", "method": {"name": "HSE06, without phonons or spin–orbit coupling, but for the values that name the coupling", "program": "dft", "known_error": ""}, "notes": ["The change that spin–orbit coupling makes to the gap is from HSE06 made self-consistent with it.", "Coordinates of k are in the reciprocal axes of the conventional cell."], "values": {"band_gap_eV": 2.03, "gap_type": "indirect", "valence_top_at": "zone-boundary point k = (0.5, 0, −0.5)", "conduction_bottom_at": "zone-boundary point k = (0, 0, 0.5)", "least_direct_gap_eV": 2.19, "least_direct_gap_at": "zone-boundary point k = (0, 0, 0.5)", "band_gap_with_spin_orbit_eV": 2.01, "least_direct_gap_with_spin_orbit_eV": 2.16}, "structure": {"cell": {"a": 7.962, "b": 8.438, "c": 8.625, "alpha": 102.43, "beta": 117.06, "gamma": 92.43}, "sites": [["Mo", "2i", 0.0374, 0.3956, 0.3797], ["C", "2i", 0.0107, 0.8776, 0.8144], ["C", "2i", 0.0544, 0.7635, 0.9239], ["C", "2i", 0.1093, 0.3631, 0.1548], ["C", "2i", 0.1469, 0.0168, 0.8625], ["C", "2i", 0.1785, 0.18, 0.334], ["C", "2i", 0.2362, 0.7887, 0.0775], ["C", "2i", 0.2578, 0.3226, 0.3084], ["C", "2i", 0.3172, 0.0421, 0.0176], ["C", "2i", 0.3624, 0.9275, 0.1234], ["H", "2i", 0.113, 0.1044, 0.7813], ["H", "2i", 0.1263, 0.458, 0.0948], ["H", "2i", 0.254, 0.1159, 0.4348], ["H", "2i", 0.273, 0.7021, 0.1595], ["H", "2i", 0.4053, 0.3813, 0.3824], ["H", "2i", 0.4205, 0.1516, 0.0613], ["H", "2i", 0.5009, 0.9507, 0.2426], ["I", "2i", 0.1901, 0.7344, 0.4902], ["I", "2i", 0.2914, 0.4493, 0.7525]], "relaxed_in": "r²SCAN+rVV10", "starting_structure": "a measured one from the Crystallography Open Database"}, "ground_state": {"method": "r²SCAN+rVV10", "program": "dft", "energy_above_hull_meV_per_atom": 178, "band_gap_eV": 1.13, "band_gap_with_spin_orbit_eV": 1.12, "magnetic_order": "none"}, "run_times": {"this_property": ["HSE06 single point with band energies (38 atoms, 36 k-points, bands at 7 k-points): 65 s on 32 vCPUs (Intel Xeon).", "HSE06 single point (38 atoms, 8 k-points): 22 s on 16 vCPUs (Intel Xeon).", "HSE06+SOC single point (38 atoms, 8 k-points): 85 s on 16 vCPUs (AMD EPYC).", "Together these used 63 vCPU-minutes."]}}